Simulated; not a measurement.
{"formula": "PtVTe4", "space_group": "P2/m", "property": "electric field gradients and quadrupole couplings", "method": {"name": "r²SCAN+rVV10", "program": "dft", "known_error": "These runs use the DFT code's usual PAW data, as the ground state did."}, "notes": ["The gradients are for atoms at rest. Vzz is the tensor's principal value of largest size. A coupling is the size of eQVzz/h, for the isotope's tabulated quadrupole moment Q (Stone, IAEA, INDC(NDS)-0833, 2021). A site's number counts its element's sites in the structure's order.", "Spin–orbit coupling is left out, which can move the gradients at and beside Pt and Te. In our tests it moved some heavy elements' by next to nothing, and Bi's in Bi₂Se₃ by over half.", "We haven't compared a gradient at Pt with measurement, so the known error doesn't cover it.", "The gradients are those of the magnetic state, whose order, uneven filling of the orbitals or slight distortion can give a site a gradient or an asymmetry that the structure's symmetry forbids. Where it makes a site's atoms differ, the largest is given. An NQR line leaves out the hyperfine field of that order, which would split it.", "The remaining notes are on the crystal's structure and ground state.", "r²SCAN+rVV10 can give a metal moments that are too large, or that the real one lacks, and can choose the wrong order."], "caution": "Some of these results are doubtful; see the notes after them.", "values": {"sites": {"Pt": {"Vzz_1e21_V_per_m2": -6.63, "asymmetry": 0.6, "Vzz_axis": "along b"}, "V": {"Vzz_1e21_V_per_m2": -6.38, "asymmetry": 0.43, "isotope": "51V", "quadrupole_coupling_size_MHz": 8.02, "highest_NQR_line_MHz": 1.68}, "Te1": {"Vzz_1e21_V_per_m2": 31.1, "asymmetry": 0.1}, "Te2": {"Vzz_1e21_V_per_m2": -37.2, "asymmetry": 0.04}}}, "structure": {"cell": {"a": 5.763, "b": 3.868, "c": 6.973, "beta": 90.75}, "sites": [["Pt", "1a", 0, 0, 0], ["V", "1f", 0, 0.5, 0.5], ["Te", "2m", 0.2628, 0, 0.3272], ["Te", "2n", 0.249, 0.5, 0.8355]], "relaxed_in": "r²SCAN+rVV10", "starting_structure": "a calculated one from the Alexandria database"}, "ground_state": {"method": "r²SCAN+rVV10", "program": "dft", "energy_above_hull_meV_per_atom": 84, "magnetic_order": "antiferromagnetic"}, "notes_on_the_results": {"notes": ["By Löwdin's projections in the DFT code, Pt's d orbitals hold 8.91 electrons, and dxy + dx²−y² − (dxz + dyz)/2 − dz² is −0.01, with z along the axis of Vzz. These counts move charge from anions to cations, so they compare only between sites with like neighbours, and to about 0.03 electron. A positive imbalance makes Vzz more positive, but uneven p orbitals, which aren't counted, often outweigh it.", "The gradient at Pt is what is left of large parts that cancel.", "At V, Te1 and Te2, a coarser mesh of k-points may change the gradient by up to a quarter, or by 0.04 × 10²¹ V/m² where it is small."]}, "run_times": {"this_property": ["r²SCAN+rVV10 single point with electric field gradients (12 atoms, 616 k-points, spin-polarised): 2.9 min on 16 vCPUs (Intel Xeon).", "r²SCAN+rVV10 single point with electric field gradients on a coarser k-mesh as a check (12 atoms, 294 k-points, spin-polarised): 6.2 min on 16 vCPUs (Intel Xeon).", "r²SCAN+rVV10 single point (12 atoms, 294 k-points, spin-polarised): 1.7 min on 16 vCPUs (AMD EPYC).", "Together these used 2.9 vCPU-hours."]}}